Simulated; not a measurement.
{"formula": "Cu2F3", "space_group": "Imm2", "property": "magnetic ordering temperature, exchange couplings and magnons", "method": {"name": "r²SCAN linear response, with a classical Monte Carlo", "program": "The DFT code and UppASD 6.0.2", "known_error": "Our tests had too few crystals with such spins to give its error, but a weak ferromagnet's temperature can be over ten times too high."}, "notes": ["These values belong to the calculated collinear order, which may well not be the real one, and another order would have others.", "The spins are turned slightly, with all the electrons free to relax, and the energy is mapped on E = −Σ J e·e over pairs of unit vectors, so a positive J favours parallel spins.", "The response is on a k-mesh of 2,000 points, with 62 empty bands and a smearing of 0.1 eV.", "The response leaves out the U with which the crystal was relaxed.", "The Curie–Weiss temperature is much rougher than an ordering temperature, and can have the wrong sign where couplings compete.", "The remaining notes are on the crystal's structure and ground state.", "r²SCAN+U can choose the wrong magnetic order, or give one to a crystal that really has none."], "caution": "Some of these results are doubtful; see the notes after them.", "structure": {"cell": {"a": 4.037, "b": 9.547, "c": 3.177}, "sites": [["Cu", "4d", 0, 0.1537, 0], ["F", "2a", 0, 0, 0.4216], ["F", "4d", 0, 0.3102, 0.5742]], "relaxed_in": "r²SCAN+U (U = 3 eV on Cu)", "starting_structure": "a calculated one from the Open Quantum Materials Database"}, "values": {"curie_temperature_K": null}, "ground_state": {"method": "r²SCAN+U", "program": "dft", "energy_above_hull_meV_per_atom": 147, "magnetic_order": "ferromagnetic", "kind_of_order_is_decided_in_this_method": false}, "notes_on_the_results": {"notes": ["This response gave KCuF₃ over four times its measured temperature, so for a fluoride with spins on Cu none of the figures below is given as a value.", "An oxide or a halide without a gap is often a false metal, whose couplings can be far from the real crystal's.", "In this calculation it is a metal. Its spins are Cu 0.50 μB, with what they induce around them.", "The chief couplings in meV, each with the first atom's number of such neighbours: Cu–Cu +1.3 (1 at 2.94 Å), +1.7 (4 at 3.16 Å), −0.03 (2 at 3.18 Å), +17.9 (2 at 4.04 Å), +3.2 (2 at 4.33 Å), −0.22 (4 at 5.92 Å), +0.36 (4 at 6.53 Å).", "All of one atom's couplings add up to: Cu +49.7 meV. The model fades them out between 7 and 14 Å, and each sum is of the faded ones, though the chief couplings are given whole.", "In the model this order is stable against every small turn, so no spiral, canting or other order lies lower.", "In a classical Monte Carlo (UppASD) it orders at 122 K, against 192 K in mean field. Moments this small change their size as they turn, which the model leaves out, so the temperatures may be wrong by a factor of two or more. The Curie–Weiss temperature is +192 K.", "Magnons, by UppASD's linear spin-wave theory without anisotropy: their band is 383 meV wide, and the stiffness D of ħω = Dq² is 320 meV Å², the geometric mean of three principal values that run from 170 to 1100. That is an exchange stiffness A of 2.1 pJ/m. The higher magnons would be broadened by the electrons' spin flips. The model holds these small moments at a fixed size, so its magnons may be far off.", "The remaining notes are on the crystal's structure and ground state.", "Another structure of this formula, one built by analogy with a form of Ag₂F₃, in space group C2/c, lies 22 meV per atom below the crystal.", "The lowest calculated mixture of competing phases rests on the fitted energy of Cu, with which that metal's compounds are usually off by 0.1 eV for each of its atoms, and seldom by over 0.3. Alloys and other metal-rich compounds of Cu are left out in r²SCAN+U, and one of them might lower the mixture.", "The magnetic order is undecided, since the lowest states are too close to rank with confidence.", "The crystal comes out as a metal with its U, which suits insulators: a U favours moments, and an order of charges or orbitals that would open a gap can be missed."]}, "run_times": {"this_property": ["r²SCAN single point (5 atoms, 240 k-points, spin-polarised, light settings): 12 s on 4 vCPUs (AMD EPYC).", "r²SCAN single point with exchange couplings (5 atoms, 2,000 k-points, spin-polarised): 19 min on 16 vCPUs (AMD EPYC).", "UppASD, classical Heisenberg Monte Carlo temperature scan with the model's ground state and spin waves (2 spins and 373 couplings per cell, supercells of some thousands of spins): 27 s on 16 vCPUs (AMD EPYC).", "Together these used 5.2 vCPU-hours."]}}